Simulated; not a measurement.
{"series": "A free film of a compound in the phase monoclinic (P2₁/c) with (111) faces, 8 layers of cations thick, with its lattice free, bare", "what_changes": "the compound", "about": "These values are gathered from the members' own records, and the series may have further members that aren't given here. A pair of members is compared in the methods that have both. The methods disagree on it if two put it in opposite orders, each by more than any stated margin, and it's otherwise too close to tell if one is within that margin. Signs are counted likewise. A percentage is null where the mean size is within the margin. Agreement between methods doesn't show that they're right.", "quantities": [{"quantity": "the mean surface energy of its two faces, in J/m²", "methods_and_checks": ["Single points, in VASP unless another code is named, on r²SCAN+rVV10 structures that the learned potential PET-MAD searched, at 0 K with static nuclei. One-shot HSE06 is HSE06's energy and levels on r²SCAN+rVV10's orbitals, without self-consistency. r²SCAN+rVV10's bare surface energies, as means over Wulff shapes, against 17 measured on oxides, nearly all by calorimetry on powders: 28% off on average (our mark is 25%), and 7 are too large in size; the changes between them are 79% off (mark 50%), and 37 of 49 go the right way. This missed our marks. The measurements disagree too: monoclinic ZrO2 has 3.45 J/m² by its heat of solution (Radha et al., 2009), and 1.93 by that of adsorbing water (Drazin and Castro, 2015). r²SCAN+rVV10's shifts of the outer atoms, against 18 from diffraction on TiO2, Al2O3, MgO and ZnO: 64% off on average (our mark is 40%), and 12 are too large in size; 16 of 18 have the right sign. This missed our marks. A search with twice the effort, from another seed, found a lower form, by over 0.02 J/m², in 0 of 40 bare films that keep their phase. The largest gain was 0.00 J/m², or 0% of their mean surface energy. The records give the forms so found, but a film with no such start may have missed as much."], "members": [{"member": "HfO2", "r²SCAN+rVV10": 1.693, "r²SCAN": 1.46, "PBEsol": 1.367, "LDA": 1.563, "one-shot HSE06": 1.314}, {"member": "ZrO2", "note": "A triplet of the film was tried, and didn't converge.", "r²SCAN+rVV10": 1.53, "r²SCAN": 1.314, "PBEsol": 1.235, "LDA": 1.432, "one-shot HSE06": 1.192}, {"member": "Hf0.5Zr0.5O2", "r²SCAN+rVV10": 1.608, "r²SCAN": 1.384, "PBEsol": 1.299, "LDA": 1.497, "one-shot HSE06": 1.251}], "agreement": {"margin": 0.02, "all methods": {"on_each_member's_sign": {"agree": 3, "disagree": 0}, "on_each_pair's_order": {"agree": 3, "disagree": 0}}, "r²SCAN against r²SCAN+rVV10": {"on_each_member's_sign": {"agree": 3, "disagree": 0}, "on_each_pair's_order": {"agree": 3, "disagree": 0}, "mean_difference": -0.224, "mean_absolute_difference_as_percent_of_the_mean_size": 13.9, "mean_absolute_difference_in_changes_between_members_as_percent_of_their_mean_size": 10.4}, "PBEsol against r²SCAN+rVV10": {"on_each_member's_sign": {"agree": 3, "disagree": 0}, "on_each_pair's_order": {"agree": 3, "disagree": 0}, "mean_difference": -0.31, "mean_absolute_difference_as_percent_of_the_mean_size": 19.3, "mean_absolute_difference_in_changes_between_members_as_percent_of_their_mean_size": 19.0}, "LDA against r²SCAN+rVV10": {"on_each_member's_sign": {"agree": 3, "disagree": 0}, "on_each_pair's_order": {"agree": 3, "disagree": 0}, "mean_difference": -0.113, "mean_absolute_difference_as_percent_of_the_mean_size": 7.0, "mean_absolute_difference_in_changes_between_members_as_percent_of_their_mean_size": 19.6}, "one-shot HSE06 against r²SCAN+rVV10": {"on_each_member's_sign": {"agree": 3, "disagree": 0}, "on_each_pair's_order": {"agree": 3, "disagree": 0}, "mean_difference": -0.358, "mean_absolute_difference_as_percent_of_the_mean_size": 22.2, "mean_absolute_difference_in_changes_between_members_as_percent_of_their_mean_size": 25.2}}}, {"quantity": "the film's energy over the compound's usual crystal, in meV per cation", "methods_and_checks": ["Single points, in VASP unless another code is named, on r²SCAN+rVV10 structures that the learned potential PET-MAD searched, at 0 K with static nuclei. One-shot HSE06 is HSE06's energy and levels on r²SCAN+rVV10's orbitals, without self-consistency. r²SCAN+rVV10's bare surface energies, as means over Wulff shapes, against 17 measured on oxides, nearly all by calorimetry on powders: 28% off on average (our mark is 25%), and 7 are too large in size; the changes between them are 79% off (mark 50%), and 37 of 49 go the right way. This missed our marks. The measurements disagree too: monoclinic ZrO2 has 3.45 J/m² by its heat of solution (Radha et al., 2009), and 1.93 by that of adsorbing water (Drazin and Castro, 2015). r²SCAN+rVV10's shifts of the outer atoms, against 18 from diffraction on TiO2, Al2O3, MgO and ZnO: 64% off on average (our mark is 40%), and 12 are too large in size; 16 of 18 have the right sign. This missed our marks. A search with twice the effort, from another seed, found a lower form, by over 0.02 J/m², in 0 of 40 bare films that keep their phase. The largest gain was 0.00 J/m², or 0% of their mean surface energy. The records give the forms so found, but a film with no such start may have missed as much."], "members": [{"member": "HfO2", "r²SCAN+rVV10": 320.8, "r²SCAN": 276.8, "PBEsol": 259.2, "LDA": 296.3, "one-shot HSE06": 249.1}, {"member": "ZrO2", "note": "A triplet of the film was tried, and didn't converge.", "r²SCAN+rVV10": 294.9, "r²SCAN": 253.2, "PBEsol": 238.0, "LDA": 276.1, "one-shot HSE06": 229.8}, {"member": "Hf0.5Zr0.5O2", "r²SCAN+rVV10": 307.3, "r²SCAN": 264.4, "PBEsol": 248.1, "LDA": 286.0, "one-shot HSE06": 239.0}], "agreement": {"margin": 3.0, "all methods": {"on_each_member's_sign": {"agree": 3, "disagree": 0}, "on_each_pair's_order": {"agree": 3, "disagree": 0}}, "r²SCAN against r²SCAN+rVV10": {"on_each_member's_sign": {"agree": 3, "disagree": 0}, "on_each_pair's_order": {"agree": 3, "disagree": 0}, "mean_difference": -42.9, "mean_absolute_difference_as_percent_of_the_mean_size": 13.9, "mean_absolute_difference_in_changes_between_members_as_percent_of_their_mean_size": 8.9}, "PBEsol against r²SCAN+rVV10": {"on_each_member's_sign": {"agree": 3, "disagree": 0}, "on_each_pair's_order": {"agree": 3, "disagree": 0}, "mean_difference": -59.2, "mean_absolute_difference_as_percent_of_the_mean_size": 19.3, "mean_absolute_difference_in_changes_between_members_as_percent_of_their_mean_size": 18.1}, "LDA against r²SCAN+rVV10": {"on_each_member's_sign": {"agree": 3, "disagree": 0}, "on_each_pair's_order": {"agree": 3, "disagree": 0}, "mean_difference": -21.5, "mean_absolute_difference_as_percent_of_the_mean_size": 7.0, "mean_absolute_difference_in_changes_between_members_as_percent_of_their_mean_size": 22.0}, "one-shot HSE06 against r²SCAN+rVV10": {"on_each_member's_sign": {"agree": 3, "disagree": 0}, "on_each_pair's_order": {"agree": 3, "disagree": 0}, "mean_difference": -68.4, "mean_absolute_difference_as_percent_of_the_mean_size": 22.2, "mean_absolute_difference_in_changes_between_members_as_percent_of_their_mean_size": 25.5}}}, {"quantity": "the film's gap, in eV", "methods_and_checks": ["Single points, in VASP unless another code is named, on r²SCAN+rVV10 structures that the learned potential PET-MAD searched, at 0 K with static nuclei. One-shot HSE06 is HSE06's energy and levels on r²SCAN+rVV10's orbitals, without self-consistency. The crystals' ionisation energies in HSE06, one-shot or self-consistent, against 9 from photoemission on oxides and GaN: 7% off on average (our mark is 10%), and 3 are too large in size; the changes between them are 71% off (mark 50%), and 24 of 27 go the right way. This missed our marks. A search with twice the effort, from another seed, found a lower form, by over 0.02 J/m², in 0 of 40 bare films that keep their phase. The largest gain was 0.00 J/m², or 0% of their mean surface energy. The records give the forms so found, but a film with no such start may have missed as much. One-shot gaps are wider than self-consistent ones by 10% in TiO2, 32% in CeO2, and within 5% of them in our other compounds that had both."], "members": [{"member": "HfO2", "r²SCAN+rVV10": 4.43, "one-shot HSE06": 5.64}, {"member": "ZrO2", "note": "A triplet of the film was tried, and didn't converge.", "r²SCAN+rVV10": 4.12, "one-shot HSE06": 5.31}, {"member": "Hf0.5Zr0.5O2", "r²SCAN+rVV10": 4.18, "one-shot HSE06": 5.37}], "agreement": {"margin": 0.05, "one-shot HSE06 against r²SCAN+rVV10": {"on_each_member's_sign": {"agree": 3, "disagree": 0}, "on_each_pair's_order": {"agree": 3, "disagree": 0}, "mean_difference": 1.2, "mean_absolute_difference_as_percent_of_the_mean_size": 28.2, "mean_absolute_difference_in_changes_between_members_as_percent_of_their_mean_size": 6.5}}}, {"quantity": "the crystal's ionisation energy through the film's faces, as their mean, in eV", "methods_and_checks": ["Single points, in VASP unless another code is named, on r²SCAN+rVV10 structures that the learned potential PET-MAD searched, at 0 K with static nuclei. One-shot HSE06 is HSE06's energy and levels on r²SCAN+rVV10's orbitals, without self-consistency. The crystals' ionisation energies in HSE06, one-shot or self-consistent, against 9 from photoemission on oxides and GaN: 7% off on average (our mark is 10%), and 3 are too large in size; the changes between them are 71% off (mark 50%), and 24 of 27 go the right way. This missed our marks. A search with twice the effort, from another seed, found a lower form, by over 0.02 J/m², in 0 of 40 bare films that keep their phase. The largest gain was 0.00 J/m², or 0% of their mean surface energy. The records give the forms so found, but a film with no such start may have missed as much. One-shot gaps are wider than self-consistent ones by 10% in TiO2, 32% in CeO2, and within 5% of them in our other compounds that had both."], "members": [{"member": "HfO2", "r²SCAN+rVV10": 7.38, "one-shot HSE06": 8.11}, {"member": "ZrO2", "note": "A triplet of the film was tried, and didn't converge.", "r²SCAN+rVV10": 7.23, "one-shot HSE06": 7.95}, {"member": "Hf0.5Zr0.5O2", "r²SCAN+rVV10": 7.3, "one-shot HSE06": 8.03}], "agreement": {"margin": 0.05, "one-shot HSE06 against r²SCAN+rVV10": {"on_each_member's_sign": {"agree": 3, "disagree": 0}, "on_each_pair's_order": {"agree": 3, "disagree": 0}, "mean_difference": 0.727, "mean_absolute_difference_as_percent_of_the_mean_size": 9.9, "mean_absolute_difference_in_changes_between_members_as_percent_of_their_mean_size": 6.7}}}, {"quantity": "the mean strain of the free lattice, in per cent", "methods_and_checks": ["Single points, in VASP unless another code is named, on r²SCAN+rVV10 structures that the learned potential PET-MAD searched, at 0 K with static nuclei. One-shot HSE06 is HSE06's energy and levels on r²SCAN+rVV10's orbitals, without self-consistency. It hasn't been checked against measurements. A search with twice the effort, from another seed, found a lower form, by over 0.02 J/m², in 0 of 40 bare films that keep their phase. The largest gain was 0.00 J/m², or 0% of their mean surface energy. The records give the forms so found, but a film with no such start may have missed as much."], "members": [{"member": "HfO2", "r²SCAN+rVV10": -0.68}, {"member": "ZrO2", "note": "A triplet of the film was tried, and didn't converge.", "r²SCAN+rVV10": -0.65}, {"member": "Hf0.5Zr0.5O2", "r²SCAN+rVV10": -0.68}]}]}